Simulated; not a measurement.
{"formula": "CuC10N2H6I4Br2", "space_group": "P-1", "property": "refractive index and optical absorption", "method": {"name": "r²SCAN+rVV10 by independent particles, moved to HSE06's gap, without excitons, local fields, phonons or spin–orbit coupling", "program": "dft", "known_error": "We have no test on magnets, and in our tests on 54 other crystals with direct gaps over 1.2 eV, it missed the refractive index measured below the gap by 3% on average."}, "notes": ["The onsets share the error of HSE06's gap. In our tests on 44 magnetic insulators of 3d metals, HSE06 missed the measured gap, mostly an edge of absorption, by 0.7 eV on average, and was usually too wide.", "Coordinates of k are in the reciprocal axes of the conventional cell.", "The remaining notes are on the crystal's structure and ground state.", "Without a U, the gap in r²SCAN+rVV10 of a compound with moments on an open d shell can be several times too narrow.", "r²SCAN+rVV10 can choose the wrong magnetic order, or give one to a crystal that really has none."], "caution": "The crystal's structure or ground state is in some doubt; see the notes after the results.", "structure": {"cell": {"a": 6.602, "b": 8.471, "c": 8.576, "alpha": 71.57, "beta": 75.02, "gamma": 90.41}, "sites": [["Cu", "1a", 0, 0, 0], ["C", "2i", 0.0614, 0.3953, 0.1838], ["C", "2i", 0.097, 0.2772, 0.1014], ["C", "2i", 0.138, 0.6076, 0.7101], ["C", "2i", 0.2495, 0.8381, 0.7826], ["C", "2i", 0.2953, 0.7267, 0.693], ["N", "2i", 0.0556, 0.8358, 0.8827], ["H", "2i", 0.1678, 0.5173, 0.6433], ["H", "2i", 0.1863, 0.4877, 0.1668], ["H", "2i", 0.3669, 0.932, 0.7752], ["I", "2i", 0.3962, 0.2621, 0.9489], ["I", "2i", 0.3995, 0.2551, 0.4643], ["Br", "2i", 0.1007, 0.8108, 0.248]], "relaxed_in": "r²SCAN+rVV10", "starting_structure": "a measured one from the Crystallography Open Database"}, "values": {"refractive_index_at_long_wavelengths": 1.97, "electronic_permittivity": 3.9, "refractive_index_at_589_nm": 2.06, "refractive_index_at_589_nm_by_polarisation": {"at 46° from c": 1.87, "at 28° from b": 1.95, "at 37° from a": 2.32}, "birefringence_at_long_wavelengths": 0.411, "birefringence_at_589_nm": 0.446, "abbe_number": null, "onset_of_direct_absorption_at_1_per_μm_eV": 2.76, "onset_above_band_gap_eV": 0.28, "onset_of_direct_absorption_at_10_per_μm_eV": 3.78, "direct_absorption_at_589_nm_per_μm": 0, "efficiency_of_an_ideal_solar_cell_0.5_μm_thick_by_direct_absorption_percent": 6.9}, "ground_state": {"method": "r²SCAN+rVV10", "program": "dft", "energy_above_hull_meV_per_atom": 308, "magnetic_order": "ferromagnetic", "kind_of_order_is_decided_in_this_method": false}, "notes_on_the_results": {"notes": ["Every transition is moved up by 1.12 eV, which makes the least direct gap 2.54 eV, as in HSE06. The band gap in HSE06 is 2.47 eV, and without phonons nothing is absorbed between the two.", "The transition across r²SCAN+rVV10's least direct gap, at a point near k = (0, 0.27, 0.52), is weak: its Kane energy 2|p|²/m is 0.01 eV, as a mean over polarisations. The first transition at that point whose mean Kane energy is 1 eV or more lies 1.81 eV higher.", "Some polarisation reaches 1 per μm at 2.71 eV, and at 3.13 eV all of them do, a spread of 0.42 eV. The first polarisation lies at 38° from a and the last at 36° from c, 60° apart. In between, the strongest absorption falls back to 1.8 per μm, at 3.03 eV.", "Up to 10 eV, the mean ε₂, smoothed by 0.1 eV, has peaks of 1.5 at 4.0 eV, 5.0 at 5.8 eV and 4.5 at 9.8 eV.", "The mean index rises by 0.0868 from 656 to 486 nm, for an Abbe number of 12.2, which doesn't count, since the crystal absorbs at or near those wavelengths.", "Sunlight (AM1.5G) offers 6.5 mA/cm² above the band gap of 2.47 eV, of which a film 500 nm thick on a mirror, with no reflection at its front, absorbs 3.5 by direct transitions. With only the radiative loss of a perfect absorber with that gap, a film's efficiency would be 6.9%.", "In a magnet one shift for all transitions is crude, and those within an ion's own shell, which colour many such crystals, are missing. Local fields, which are strong in a molecule or a molecular ion, would lower the index most along its bonds, and can halve the birefringence. If p, d or f levels of I form a band edge, spin–orbit coupling mixes them, which can brighten a weak or forbidden transition, though not one that parity forbids, and can shrink the spread between polarisations.", "The remaining notes are on the crystal's structure and ground state.", "The magnetic order is undecided, since the lowest states are too close to rank with confidence.", "The gap depends on the order: in r²SCAN+rVV10 and on the same k-points, another state, with opposed spins and no net moment, has a gap that is 0.05 eV wider."]}, "run_times": {"this_property": ["HSE06 single point with band energies (25 atoms, 24 k-points, bands at 6 k-points, spin-polarised): 45 s on 32 vCPUs (AMD EPYC).", "r²SCAN+rVV10 single point with independent-particle optics (25 atoms, 96 k-points, 167 bands, k·p interpolation between the k-points, spin-polarised): 1.7 min on 16 vCPUs (AMD EPYC).", "r²SCAN+rVV10 single point with independent-particle optics (25 atoms, 96 k-points, 1 k-point for the optics, 34 empty bands, spin-polarised): 85 s on 16 vCPUs (AMD EPYC).", "Together these used 73 vCPU-minutes."]}}